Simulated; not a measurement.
{"formula": "WMoS4", "space_group": "P-6m2", "property": "point defect", "of": {"defect": "Nb on W's site"}, "method": {"name": "DD-RSH-CAM supercell at one k-point, with the atoms held where r²SCAN+rVV10 left them after a search in PBEsol, and corrected for its size", "program": "VASP 6.6.1, with our DFT code for the band gap and the permittivities, and pydefect 0.10.1 for the correction", "known_error": "Four deep acceptors' levels were 0.4 to 1.2 eV deeper than measured."}, "notes": ["Charges from +1 to −1 were calculated, in a supercell of 54 atoms whose images lie 9.5 Å apart. There, at one mean-value k-point, away from Γ, VASP relaxed eight defect structures with PBEsol, and then, with r²SCAN+rVV10, the best at each charge that the defect held. A relaxation stops, often at its first step in the second functional, once it is predicted to gain under 4 meV more in the first or 8 meV in the second, and that gain is counted. One that runs out of steps may have up to 50 meV left. The size correction (after Kumagai and Oba) uses a static permittivity of 5.6 to 14.1 by axis.", "Where Nb has a partly filled d or f shell, its levels are less sure, since its structures and spins are r²SCAN's, and a hybrid too can misplace such a shell.", "Only the nearest neighbours are listed, so longer bonds may be left out."], "caution": "Some of these results are doubtful; see the notes after them.", "structure": {"cell": {"a": 3.171, "c": 12.464}, "sites": [["W", "1a", 0, 0, 0], ["Mo", "1d", "1/3", "2/3", 0.5], ["S", "2g", 0, 0, 0.3751], ["S", "2h", "1/3", "2/3", 0.1253]], "relaxed_in": "r²SCAN+rVV10", "starting_structure": "a calculated one from the Alexandria database"}, "values": {"host_band_gap_eV": 1.42, "stable_charges": [0, -1], "transition_levels": [{"charges": "0/-1", "above_valence_band_eV": null, "below_conduction_band_eV": null}]}, "ground_state": {"method": "r²SCAN+rVV10", "program": "our DFT code", "energy_above_hull_meV_per_atom": 0, "magnetic_order": "none"}, "notes_on_the_results": {"notes": ["VASP then ran DD-RSH-CAM on two of the defect's structures and on the perfect cell, with the atoms held. Those are the states that were stable in r²SCAN or might become so, and the hybrid hasn't tested any other charge. The valence-band top is the perfect cell's highest level, moved by r²SCAN's step from its k-point to the true top, and the gap of 1.4 eV is DD-RSH-CAM's by our DFT code. These values leave out spin–orbit coupling, which narrows the ground state's gap by 0.02 eV. DD-RSH-CAM's share of exact exchange falls from 100% at short range to 9% at long range, which is the inverse of the crystal's electronic permittivity, and is half way between at 0.3 Å. Where a band edge is made of d levels whose shell isn't full, DD-RSH-CAM's gap can be far too wide: by 1 to 3 eV in the monoxides from MnO to NiO (Liu et al., 2020, J. Phys.: Condens. Matter 32, 015502). In our tests it is 0.7 eV too wide in TiO₂, whose shell is empty, and in LiCoO₂, whose cobalt has no moment, it is 6.5 eV where HSE06 gives 4.2.", "A carrier is widely spread in the hybrid. In so small a cell its exchange with itself and the size correction then make its level too deep, so that isn't settled. In our tests such acceptors came out 0.15 to 0.35 eV deeper than measured.", "As the Fermi level rises through the gap, the defect's charge goes from 0 to −1. (0/−1) isn't settled, and came out 0.31 eV above the valence-band top and 1.11 eV below the conduction-band bottom. No positive state was found to be stable in the gap.", "Counting from the valence-band top, the study from r²SCAN+rVV10's energies, in HSE06's gap of 1.4 eV, has (0/−1) shallow, about 0.09 eV from the valence-band top by a hydrogen-like model.", "At a charge of 0, with one unpaired electron, it has 6 S at 2.45 Å, where W had 6 S at 2.41 Å. At a charge of −1, it has 6 S at 2.45 Å, where W had 6 S at 2.41 Å.", "At a charge of 0 a carrier has a wide orbital, which in so small a cell gains up to 0.17 eV too much by exchange with itself, so it may be bound that much less.", "The remaining notes are on the crystal's structure and ground state.", "The crystal's relaxation began in space group P3m1 with 6 atoms in the primitive cell, and ended within 0.03 Å of the higher symmetry of space group P-6m2.", "At its size, the gap in r²SCAN+rVV10 is typically 20 to 40% too narrow, by our tests, and can be under half the real one."]}, "run_times": {"this_property": ["Our DFT code, r²SCAN DFPT permittivity and Born charges with their ground state (6 atoms, 225 k-points, 4,704-point non-uniform k-mesh for the field's response in a reduced basis): 8.3 min on 16 vCPUs (AMD EPYC).", "Our DFT code, RPA@r²SCAN dielectric matrix at one q-point with its ground state (6 atoms, 9 k-points, 974 empty bands, 150 eV screening cutoff): 15 s on 16 vCPUs (AMD EPYC).", "Our DFT code, DD-RSH-CAM single point, 2 runs (6 atoms, 225 k-points): 38 s each on 16 vCPUs (AMD EPYC).", "Our DFT code, DD-RSH-CAM's screened stand-in single point with band energies (6 atoms, 225 k-points, bands at 1 k-point): 62 s on 16 vCPUs (AMD EPYC).", "Our DFT code, r²SCAN single point, 2 runs (6 atoms): 5 s (98 k-points) and 8 s (432 k-points) on 4 vCPUs (AMD EPYC).", "Our DFT code, r²SCAN single point with band energies, 3 runs (6 atoms, 225 k-points): from 5 s (bands at 17 k-points) to 13 s (bands at 179 k-points) on 4 vCPUs (AMD EPYC), summing to 24 s.", "Our DFT code, HSE06 single point with band energies (6 atoms, 225 k-points, bands at 1 k-point): 37 s on 16 vCPUs (AMD EPYC).", "Our DFT code, HSE06 single point (6 atoms, 225 k-points): 27 s on 16 vCPUs (AMD EPYC).", "Our DFT code, r²SCAN DFPT Γ-point phonons, permittivity and Born charges with their ground state (6 atoms, 225 k-points, 4,704-point non-uniform k-mesh for the field's response in a reduced basis): 7.6 min on 16 vCPUs (AMD EPYC).", "pydefect, finite-size charge corrections, 8 runs: 2 to 4 s each on 4 vCPUs (AMD EPYC), summing to 21 s.", "Its runs, timed or not, include those on the perfect crystal, and the semilocal search for the defect's structures."]}}